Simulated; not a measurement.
{"formula": "NiPd4Ag", "space_group": "P4/mmm", "property": "magnetocrystalline anisotropy and orbital moments", "method": {"name": "r²SCAN with spin–orbit coupling, in the projected form, by second variation, summed by tetrahedra", "program": "dft", "known_error": "On 20 ferromagnetic metals in our tests, given their measured structures and orders, it had the measured easy direction for 16 and the anisotropy constant within a factor of two for 10, but another order can reverse its sign. r²SCAN has no unique form for spins that can tilt. On 60 random magnets with small cells, in the DFT code but with smearing, older PAW data and coarser k-meshes, the spin–orbit part in its multicollinear form, which we trust less, differed from the projected form's by a median of 21%, and had the other sign for 6. In the projected form, second variation came within 10% of self-consistent runs for 56 of the 58 of those that had both."}, "notes": ["These values belong to the calculated collinear order, which may well not be the real one, and another order would have others.", "The anisotropy is for 0 K, and includes the dipolar energy. We haven't tested the orbital moments against measurements.", "An element's sites are numbered as they come in the structure.", "The remaining notes are on the crystal's structure and ground state.", "r²SCAN can give a metal moments that are too large, or that the real one lacks, and can choose the wrong order."], "caution": "The crystal's structure or ground state is in some doubt; see the notes after the results.", "structure": {"cell": {"a": 2.775, "c": 11.398}, "sites": [["Ni", "1a", 0, 0, 0], ["Pd", "2g", 0, 0, 0.3192], ["Pd", "2h", 0.5, 0.5, 0.1454], ["Ag", "1d", 0.5, 0.5, 0.5]], "relaxed_in": "r²SCAN", "starting_structure": "a calculated one from the Alexandria database"}, "values": {"anisotropy_constant_MJ_per_m3": -0.46, "anisotropy_energy_meV_per_magnetic_atom": -0.25, "easy_plane_at_right_angles_to": "c", "direction_is_clear_of_the_k_point_error": true, "field_that_turns_it_out_of_the_plane_T": 4.6, "spin_magnetisation_T": 0.25, "orbital_moments_μB": {"spins along c": {"Ni": 0.067, "Pd1": 0.016, "Pd2": 0.033}, "spins along a": {"Ni": 0.071, "Pd1": 0.013, "Pd2": 0.035}}}, "ground_state": {"method": "r²SCAN", "program": "dft", "energy_above_hull_meV_per_atom": 6, "magnetic_order": "ferromagnetic", "kind_of_order_is_decided_in_this_method": false}, "notes_on_the_results": {"notes": ["Spin–orbit coupling is added to the collinear state by second variation. In r²SCAN the spin moments within atomic spheres are Ni 1.13, Pd1 0.12, Pd2 0.32 μB. The magnetic atoms are taken to be those of Ni.", "The spins lie in the plane at right angles to c. Along c they cost 0.254 meV per magnetic atom more, so K = −0.46 MJ/m³, to within about 0.07 from the k-points and how they are summed.", "In meV per magnetic atom, the energy along a less that along c is made of −0.218 from spin–orbit coupling in second variation with smearing, −0.021 from removing the smearing and −0.015 from the dipolar fields between the atoms (without a sample's shape). Half the change in each element's spin–orbit energy is Ni +0.146, Pd −0.354, Ag −0.010. That splits what two elements cause together equally between them, and would add up to the first part if second order were exact.", "Orbital moments are means over a site's atoms, projected on orthogonalised (Löwdin) atomic orbitals, in second variation, and positive where parallel to the atom's spin.", "As a magnet it has no easy axis, and so no magnetic hardness.", "The dipolar part is summed over the spin density of the run without spin–orbit coupling. It leaves out each atom's field on itself, taking an atom to be all the points that lie nearest to it.", "In its projected form, r²SCAN sees the spin density only along the direction that is being tested, so a tilt of the spins away from that direction has no exchange field.", "By the DFT code's own check, the state without spin–orbit coupling may be unstable. No lower one was sought, and it could have another anisotropy.", "The finest k-mesh has 5,408 points. The directions' energies are summed on it by tetrahedra, which have no smearing but converge more slowly with the k-mesh. The density, the spin and orbital moments and the elements' shares have a Gaussian smearing of 0.1 eV. The PAW data and the cutoff, of 528 eV, are the defaults of the DFT code.", "The remaining notes are on the crystal's structure and ground state.", "The magnetic order is undecided, since the lowest states are too close to rank with confidence."]}, "run_times": {"this_property": ["r²SCAN single point (6 atoms, 676 k-points, spin-polarised): 30 s on 4 vCPUs (Intel Xeon).", "NumPy and SciPy, dipolar sum over the spin density: 4 s on 4 vCPUs (Intel Xeon).", "r²SCAN single point with force-theorem magnetic anisotropy, continued from the converged state (6 atoms, 676 k-points, 5,408-point k-mesh for the non-self-consistent bands, spin-polarised): 3.5 min on 4 vCPUs (Intel Xeon).", "Together these used 16 vCPU-minutes."]}}